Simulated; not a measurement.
{"formula": "AgAu6Sn", "space_group": "P-6m2", "property": "Mössbauer parameters", "of": {"nucleus": "119Sn"}, "method": {"name": "r²SCAN", "program": "dft", "known_error": "In our tests its isomer shifts missed 27 measured ones by 0.12 mm/s on average, and its splittings were typically a quarter off, and too large for tin(II)."}, "notes": ["The parameters are for atoms at rest. Velocities are for the γ ray of 23.87 keV. The splitting has the sign of eQVzz, for the excited level's tabulated quadrupole moment Q of −132 mb (Stone, IAEA, INDC(NDS)-0833, 2021).", "The isomer shift is against CaSnO₃ or SnO₂, from the density at the nucleus by a straight line that is fitted to the measured shifts of 27 sites. How well it ranks similar crystals hasn't been tested.", "Spin–orbit coupling is left out, which can move the gradients at and beside Au and Sn. In our tests it moved some heavy elements' by next to nothing, and Bi's in Bi₂Se₃ by over half."], "structure": {"cell": {"a": 5.838, "c": 4.916}, "sites": [["Ag", "1a", 0, 0, 0], ["Au", "3j", 0.5015, 0.4985, 0], ["Au", "3k", 0.8342, 0.1658, 0.5], ["Sn", "1d", "1/3", "2/3", 0.5]], "relaxed_in": "r²SCAN", "starting_structure": "a calculated one from the Alexandria database"}, "values": {"sites": {"Sn": {"isomer_shift_mm_per_s": 2.08, "quadrupole_splitting_mm_per_s": -0.35, "Vzz_1e21_V_per_m2": 4.23, "asymmetry": 0, "Vzz_axis": "along c"}}}, "ground_state": {"method": "r²SCAN", "program": "dft", "energy_above_hull_meV_per_atom": 31, "magnetic_order": "none"}, "notes_on_the_results": {"notes": ["At Sn, a coarser mesh of k-points changes the quadrupole splitting by 0.02 mm/s.", "By Löwdin's projections, Sn's valence shell holds 1.65 s and 2.98 p electrons, of which the p orbital along the axis of Vzz holds 0.98 electrons, and the two across it 1.00 each on average. These counts move charge from anions to cations, so they compare only between sites with like neighbours, and to about 0.03 electron. In our tests an imbalance of under 0.2 electron followed the gradient poorly. In a few test crystals an s electron was worth about +3.6 mm/s of shift, and a p electron −0.4."]}, "run_times": {"this_property": ["r²SCAN single point with electric field gradients (8 atoms, 3,332 k-points): 17 s on 16 vCPUs (AMD EPYC).", "r²SCAN single point with electric field gradients (8 atoms, 1,573 k-points): 35 s on 4 vCPUs (AMD EPYC).", "r²SCAN single point (8 atoms, 810 k-points): 40 s on 4 vCPUs (AMD EPYC).", "Together these used 9.5 vCPU-minutes."]}}